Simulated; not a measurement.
{"formula": "FeMo3S4", "space_group": "P-1", "property": "a calculation that gave no result", "of": {"calculation": "the electrons' response", "settings": {"functional": "hse06"}}, "method": {"name": "the electrons' response in HSE06, for the crystal as relaxed in r²SCAN", "program": "dft"}, "notes": ["The remaining notes are on the crystal's structure and ground state.", "r²SCAN's large moments can open a gap in a chalcogenide or pnictide of Fe, Co or Ni that is really a metal, as FeSe is, though a real gap may also be over twice as wide.", "r²SCAN can choose the wrong magnetic order, or give one to a crystal that really has none.", "r²SCAN puts the magnetic metals Cr, Fe and Co too low in energy beside many of their compounds, so this crystal's energy above the hull may be too high."], "structure": {"cell": {"a": 6.488, "b": 6.516, "c": 6.528, "alpha": 98.13, "beta": 91.67, "gamma": 95.41}, "sites": [["Fe", "2i", -0.0122, 0.1485, 0.4103], ["Mo", "2i", 0.2257, 0.4107, 0.0476], ["Mo", "2i", 0.4162, 0.5375, 0.728], ["Mo", "2i", 0.4558, 0.7765, 0.0988], ["S", "2i", 0.1394, 0.7224, 0.8886], ["S", "2i", 0.2043, 0.187, 0.7121], ["S", "2i", 0.2659, 0.6398, 0.3818], ["S", "2i", 0.361, 0.1401, 0.2261]], "relaxed_in": "r²SCAN", "starting_structure": "a measured one from the Crystallography Open Database"}, "ground_state": {"method": "r²SCAN", "program": "dft", "energy_above_hull_meV_per_atom": 23, "magnetic_order": "antiferromagnetic"}, "notes_on_the_results": {"notes": ["The electrons, or their response, did not reach self-consistency."]}, "run_times": {"this_calculation": ["HSE06 single point (32 atoms, 18 k-points, spin-polarised): 2.5 min on 16 vCPUs (AMD EPYC).", "HSE06 DFPT permittivity and Born charges with their ground state, stopped by an error, 2 runs (32 atoms, 18 k-points, spin-polarised): 44 to 54 min each on 32 vCPUs (AMD EPYC).", "Together these used 53 vCPU-hours."]}}